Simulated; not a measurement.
{"fragment": "SiH2I", "formula": "SiH2I", "face": "CsCl-type RuSi(110)", "about": "Part of a network of reactions for the thermal atomic layer deposition of RuSi on itself. The slab was cut from the crystal at rev-vdW-DF2's lattice (a = 2.931 Å), and is 6.3 Å thick, with its lowest 50% of atoms held and Ru and Si outermost. In rev-vdW-DF2 it had the lowest surface energy of 8 endings of 5 low-index faces that aren't polar, each in its smallest cell, at chemical potentials midway between those of the film's equilibria with its two neighbouring solids. In rev-vdW-DF2's tests of this slab with Cl, CO and an adatom, a finer k-mesh than the energies' moved an energy of adsorption by up to 0.03 eV (1.5%), a wider cell (where the site was the same) by 0.02 eV (1.1%), and more held layers by 0.04 eV (2.2%), where the percentages are of those energies' mean size. The film is taken to be this form of the crystal, though it may grow in another, or be amorphous.", "method": "Plane-wave PAW DFT. rev-vdW-DF2 made the structures and vibrations, from starts that learned potentials proposed, and r²SCAN+rVV10, optB88-vdW and RPBE are single points on those structures. optB88-vdW is close kin to rev-vdW-DF2, so their agreement shows little, and RPBE has no dispersion, so it binds large fragments too weakly. A star marks what is adsorbed. Each fragment is alone in its cell on a clean face, where a film that grows is crowded and rough. Energies are electronic, with no zero-point energy unless they say so. The slab is Ru32Si32, with its lowest 32 atoms held, in a cell of 0.97 nm² by 22.5 Å, with a dipole correction. Its k-mesh is 2×2 shifted for structures and 3×3 for energies, which are extrapolated from a Gaussian smearing of 0.2 eV. Each energy had a search for lower electronic states. rev-vdW-DF2's also tested for a magnet, and the other methods have spin only where it found one. Free molecules and solids were relaxed in rev-vdW-DF2 too, in cells and meshes of their own, and each method has one cutoff for them and the slab. Atoms count as bonded within 1.22 times the sum of their covalent radii plus 0.1 Å, and hollows of different stacking aren't told apart. Wavenumbers are with the slab held still, so by the reduced mass the stretch of a bond to one of its atoms is too low, by up to about half where that atom is much the lighter.", "search": "The learned potential PET-MAD relaxed 40 starts, which were made by docking it at random sites. It then tried 16 changes to the lowest. Another learned potential relaxed 96 more starts. DFT relaxed 5 of the proposed structures.", "known_errors": ["Against 9 binding energies of H, O and small molecules on Ru, Rh and Ir, derived from measurements, the mean absolute error was 0.33 eV (29% of the mean size) in rev-vdW-DF2, 0.49 (43%) in r²SCAN+rVV10, 0.33 (29%) in optB88-vdW and 0.29 (25%) in RPBE. In rev-vdW-DF2, all of them were too strong. RPBE's error is mostly that of NH₃ and two alkanes, which it binds too weakly or not at all. In rev-vdW-DF2, 7 differences between them of over 0.2 eV (0.61 on average) were 25% off, and 100% had the right sign. So rev-vdW-DF2 missed our pass mark (0.2 eV and 25%, with differences under 50% off and 85% right in sign). Trends between faces are barely tested. No measured case had a halogen, a precursor or a large ligand, or was on Mo or a compound.", "A random 75 early fragments were searched again, about three times as hard and from another seed. In rev-vdW-DF2 that found a state over 0.1 eV lower (3% of a mean formation energy) in 6 of them, by at most 0.8 eV. The larger ones among them had had about 50 to 65 starts on PET-MAD, where later ones have 112."], "first_starts_that_became_something_else_on_PET-MAD": {"SiH2* + I*": 7, "SiI* + 2 H*": 1, "2 H* + I* + Si*": 1}, "formation_energy_eV": {"reaction": "SiH4(g) + HI(g) → SiH2I* + 1.5 H2(g)", "rev-vdW-DF2": -2.31, "r²SCAN+rVV10": -2.42, "optB88-vdW": -2.26, "RPBE": -1.42, "range": "1.00 eV, 48% of their mean size (0.16 eV without RPBE)", "signs": "agree"}, "in_rev-vdW-DF2": {"bonded": "Si to 1 Ru; I to 1 Ru", "bonds_to_the_slab_Å": {"Si1–Ru(s)": [2.38], "I4–Ru(s)": [2.79]}, "own_bonds_Å": {"Si1–H2": 1.5, "Si1–H3": 1.5, "Si1–I4": 2.64}, "bader_charge_e": 0.11, "bader_charges_e": {"Si1": 1.74, "H2": -0.64, "H3": -0.64, "I4": -0.34}, "work_function_eV": {"clean": 5.14, "with_it": 4.98}, "d_band_centre_of_the_bonded_atoms_when_clean_eV": -1.33, "largest_move_of_a_slab_atom_Å": 0.1, "wavenumbers_cm-1": "34 53 69 99 239 297 445 588 683 928 2099 2113", "poses_and_their_eV_above_it_on_the_structures_mesh": [["Si to 1 Ru; I to 1 Ru", 0.0], ["Si to 2 Ru and 1 Si; H to 1 Ru; I to 1 Ru and 1 Si", 0.04], ["Si to 2 Ru; H to 1 Ru", 0.07], ["Si to 1 Ru; I to 1 Ru", 0.07]], "structure_Å": "Si1 0.00 0.00 2.32; H2 1.19 -0.39 3.15; H3 -0.77 0.99 3.15; I4 -1.50 -2.13 2.74; Ru(s) 0.09 0.13 -0.05; Ru(s) -1.61 -2.28 -0.05"}, "run_times": ["a search for a fragment's poses with the learned potential PET-MAD (68 atoms): 140 s on 16 vCPUs (AMD EPYC).", "relaxations with a learned potential, and not DFT (68 atoms): 13 s on one shared H100.", "rev-vdW-DF2 relaxation of a slab, 6 runs (64 to 68 atoms): 22 to 69 s each on 16 vCPUs (AMD EPYC).", "rev-vdW-DF2 single point on a slab, with a search for lower electronic states, 4 runs (64 to 68 atoms): 13 to 142 s each on 16 vCPUs (AMD EPYC).", "r²SCAN+rVV10 single point on a slab, with a search for lower electronic states, 2 runs (64 to 68 atoms): 57 to 69 s each on 16 vCPUs (AMD EPYC).", "optB88-vdW single point on a slab, with a search for lower electronic states, 2 runs (64 to 68 atoms): 25 to 27 s each on 16 vCPUs (AMD EPYC).", "RPBE single point on a slab, with a search for lower electronic states, 2 runs (64 to 68 atoms): 15 to 32 s each on 16 vCPUs (AMD EPYC).", "rev-vdW-DF2 force constants of an adsorbate by finite differences in the DFT code (68 atoms): 220 s on 16 vCPUs (AMD EPYC)."]}